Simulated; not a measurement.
{"formula": "Nd4PdO7", "space_group": "P-1", "property": "band gap under pressure", "method": {"name": "r²SCAN, from cells of slightly less and more volume with the shape and atoms relaxed, at 0 K", "program": "our DFT code", "known_error": "In our tests of r²SCAN on nine mostly stiff crystals without moments, the gap's dE/d ln V was on average 1.0 eV from the measured one and its dE/dP 7 meV per GPa, though a soft crystal's error per GPa can be many times that; none of those tests used our PAW files with 4f in the core."}, "notes": ["The remaining notes are on the crystal's structure and ground state.", "Nd is calculated as trivalent, with its 4f electrons held in the core, so their moment and levels are left out. Its PAW file is pslibrary's, regenerated with an added f projector that was set by agreement with VASP.", "In our tests on compounds of Rh, Ir, Pd, Pt or Au with oxygen or a halogen, the gap in r²SCAN was typically 30 to 50% narrower than HSE06's, which may itself be too wide."], "caution": "Some of these results are doubtful; see the notes after them.", "structure": {"cell": {"a": 6.978, "b": 7.308, "c": 7.952, "alpha": 69.51, "beta": 71.87, "gamma": 84.02}, "sites": [["Nd", "2i", 0.2098, 0.6052, 0.2688], ["Nd", "2i", 0.2073, 0.6284, 0.7853], ["Nd", "2i", 0.3323, 0.172, 0.6218], ["Nd", "2i", 0.3625, 0.142, 0.1447], ["Pd", "1a", 0, 0, 0], ["Pd", "1b", 0, 0, 0.5], ["O", "2i", 0.0499, 0.9355, 0.2576], ["O", "2i", 0.1529, 0.4163, 0.0958], ["O", "2i", 0.1553, 0.4599, 0.5998], ["O", "2i", 0.2603, 0.8603, 0.9187], ["O", "2i", 0.2925, 0.9268, 0.4925], ["O", "2i", 0.4392, 0.3399, 0.2982], ["O", "2i", 0.4917, 0.2111, 0.8241]], "relaxed_in": "r²SCAN", "starting_structure": "a calculated one from the Materials Project"}, "values": {"gap_slope_with_pressure_meV_per_GPa": null, "gap_slope_with_log_volume_eV": null, "least_direct_gap_slope_with_log_volume_eV": null, "hydrostatic_bulk_modulus_GPa": 135}, "ground_state": {"method": "r²SCAN", "program": "our DFT code", "energy_above_hull_meV_per_atom": 4, "band_gap_eV": 1.33, "magnetic_order_without_4f_moments": "none"}, "notes_on_the_results": {"notes": ["With 2% less and more volume (steps of 0.02 in ln V), and the shape and atoms relaxed, the pressure changes by +2.74 and −2.67 GPa, which is a bulk modulus of 135 GPa. Each 1% of volume changes a by 0.31%, b by 0.49% and c by 0.19%, and the angles too.", "The r²SCAN gap changes by +48 meV when squeezed and by −32 meV when stretched. Those make no single slope. The squeezed side alone gives a dE/d ln V of −2.40 eV and the stretched side −1.58, and neither counts as a result.", "The least direct gap changes by +46 meV when squeezed and by −33 meV when stretched. Those make no single slope. The squeezed side alone gives a dE/d ln V of −2.31 eV and the stretched side −1.63, and neither counts as a result."]}, "run_times": {"this_property": ["Our DFT code, r²SCAN relaxation in a fixed cell, 11 runs (24 atoms, 112 k-points): from 35 s (3 steps) to 58 s (5 steps) on 16 vCPUs (AMD EPYC), summing to 9.1 min.", "Our DFT code, r²SCAN single point with band energies, 3 runs (24 atoms, 36 k-points): from 14 s (bands at 53 k-points) to 18 s (bands at 77 k-points) on 16 vCPUs (AMD EPYC), summing to 49 s.", "Together these used 2.6 vCPU-hours."]}}